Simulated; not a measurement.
{"formula": "Ni12CuGe3", "space_group": "P4/mmm", "property": "orbital make-up of the electronic states", "method": {"name": "r²SCAN, with Löwdin's projections of the states", "program": "our DFT code", "known_error": "In our tests on 61 crystals, our DFT code and VASP agreed within 0.05 eV on a centre and 1 point on a share nine times in ten, but another choice of orbitals often changes a share by 10 to 60% of itself, and typically moves a centre by 0.1 eV, or by 0.3 for an early metal's d and 0.7 for a metal's p."}, "notes": ["Our DFT code projects the states on free atoms' orbitals, made orthogonal by Löwdin's method, and our own script averages over energy, so counts and shares are approximate.", "A shell's centre is the mean energy of the middle 80% of its filled states, over all its element's atoms, and its marks are the means around their 10% and 90% points. Its count includes its share of the bonds, so a formally empty shell has one too.", "Energies are from the Fermi level, and states are counted down to −12 eV, or −17 for Ge 4s and Ge 4p. A shell may have gaps between its marks, so its centre is a mean and needn't be a level. Weight in a distant band can pull a mark far out, and the centre too.", "Densities of states are of both spins, and are converged to about 5%, except beside narrow peaks and in dips. Those at the Fermi level are averaged over about 0.1 eV, so beside a steep edge they take in its tail.", "The rest of the states lies in shells that aren't named, such as most elements' outer s, or in no orbital, as between the atoms. Most metals' empty p shells aren't projected on, so their neighbours' counts and shares take in part of that weight.", "The remaining notes are on the crystal's structure and ground state.", "r²SCAN can give a metal moments that are too large, or that the real one lacks, and can choose the wrong order."], "caution": "The crystal's structure or ground state is in some doubt; see the notes after the results.", "structure": {"cell": {"a": 3.53, "c": 14.079}, "sites": [["Ni", "1a", 0, 0, 0], ["Ni", "1b", 0, 0, 0.5], ["Ni", "2g", 0, 0, 0.2504], ["Ni", "4i", 0, 0.5, 0.1235], ["Ni", "4i", 0, 0.5, 0.3742], ["Cu", "1c", 0.5, 0.5, 0], ["Ge", "1d", 0.5, 0.5, 0.5], ["Ge", "2h", 0.5, 0.5, 0.2461]], "relaxed_in": "r²SCAN", "starting_structure": "a calculated one from the Alexandria database"}, "values": {"filled_shells": {"Ni 3d": {"electrons_per_atom": 8.9, "centre_eV": -2.03, "lower_mark_eV": -4.0, "upper_mark_eV": -0.7}, "Cu 3d": {"electrons_per_atom": 9.7, "centre_eV": -2.93, "lower_mark_eV": -4.3, "upper_mark_eV": -1.1}, "Ge 4s": {"electrons_per_atom": 1.5, "centre_eV": -9.85, "lower_mark_eV": -11.8, "upper_mark_eV": -3.5}, "Ge 4p": {"electrons_per_atom": 3.1, "centre_eV": -4.98, "lower_mark_eV": -7.3, "upper_mark_eV": -2.2}}, "states_at_the_fermi_level_per_eV_per_atom": 0.77, "mean_states_per_eV_per_atom_in_ranges_from_the_fermi_level": {"−1.5 to 0 eV": 1.97, "−0.3 to 0 eV": 0.77, "0 to 0.3 eV": 0.61, "0 to 1.5 eV": 0.47}, "shares_at_the_fermi_level_percent": {"Ni 3d": 84, "Ge 4p": 4, "Cu 3d": 3, "Ge 4s": 2, "the rest": 7}, "states_at_the_fermi_level_per_eV_per_atom_of_its_element": {"Ni 3d": 0.87, "Cu 3d": 0.4, "Ge 4s": 0.072, "Ge 4p": 0.15}}, "ground_state": {"method": "r²SCAN", "program": "our DFT code", "energy_above_hull_meV_per_atom": 27, "magnetic_order": "ferromagnetic", "kind_of_order_is_decided_in_this_method": false}, "notes_on_the_results": {"notes": ["Within 1.5 eV of the Fermi level the density of states, per eV and atom and averaged over about 0.1 eV, is highest (2.93) at −1.35 eV. Within 1.5 eV of the Fermi level it is lowest (0.35) at the upper end of that range.", "The remaining notes are on the crystal's structure and ground state.", "The magnetic order is undecided, since the lowest states are too close to rank with confidence."]}, "run_times": {"this_property": ["Our DFT code, r²SCAN single point with density of states (16 atoms, 300 k-points, 1,805-point k-mesh for the density of states, spin-polarised): 67 s on 16 vCPUs (AMD EPYC)."]}}